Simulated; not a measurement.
{"title": "SiCl₂ leaving (*Si)SiCl₃, on Si₀.₅Ge₀.₅(100)-(2×1), with one Cl on each dimer atom (after 2 HCl)", "sort": "elimination of a divalent product", "process": "chemical etching, by neutral molecules or atoms in a vacuum, with no ions, light or solvent", "equation": "(*Si)SiCl₃ → *SiCl + SiCl₂(g)", "notation": "A star marks an atom that is bound to the rest of the solid, a dot a dangling bond, and (g) one molecule or atom in the gas.", "surface": "Si₀.₅Ge₀.₅(100)-(2×1), with one Cl on each dimer atom. The surface had already been through (*Ge)(*GeCl)(*Si)SiCl + HCl(g) → (*Ge)(*Si)SiCl₂ + *GeHCl. Then came (*Ge)(*Si)SiCl₂ + HCl(g) → (*Si)SiCl₃ + *GeH. Each earlier step gave the lowest such product that a search found, whatever its barrier.", "series": [{"series": "A surface atom hands back one end group and leaves with two (the atom's end groups: Cl₃; the atom's bonds to the solid: 1; the earlier steps: 2 × HCl; the group that moves: Cl)", "what_changes": "the surface and its site", "here": "Si₀.₅Ge₀.₅(100)-(2×1), with one Cl on each dimer atom; site 1; (*Si)SiCl₃"}], "method": {"slab": "The slab was cut from the bulk crystal, with 7 atomic layers and an H-capped back. The lowest 2 layers and their H are held. For this record DFT relaxed all but the 32 held atoms of the slab's 84 (Ge₂₈Si₂₈H₁₈Cl₁₀), in a periodic cell of 11.07 by 11.07 Å at 90° (1.22 nm²) that is 27.5 Å high.", "dft": "Plane-wave PAW DFT, with a cutoff of 510 eV (around which the plane waves fade out), a 2×2 mesh of k-points shifted from Γ by 0.5 and 0.5 of a step, Gaussian smearing of 0.01 eV and a dipole correction. Each gas is one molecule in a box, at the same cutoff. Structures were converged on r²SCAN+rVV10's own forces, to 0.03 eV/Å unless a doubt says otherwise, by our optimiser, in which a learned potential only chooses the next point. Each energy is then a single point with a search for lower electronic states, magnetic ones included. The values in HSE06-D3(BJ), rev-vdW-DF2, RPBE and ωB97M-V are such single points on r²SCAN+rVV10's structures, and not those methods' own minima or saddles. RPBE has no dispersion term, so can put a state that dispersion binds, as it does a large adsorbed molecule, far too high.", "search": "Paths were searched with the potential PET-MAD (PET-MAD-S 1.6, learned from r²SCAN without spin), with D3(BJ) added. From 3 choices of reacting atoms it relaxed 112 poses with the bonds half made, tried to climb from 16 of them to saddles, and drove the bonds from 10 other starts, and found 15 paths, repeats included. 4 of the lowest paths were then tried in DFT. The record gives the lowest, preferring those without side reactions. Each saddle has a negative curvature in DFT, and was followed down on both sides. A lower path, or another reaction altogether, may exist. Beside those counts, a second search from 33 new starts, with another learned potential, offered DFT two further paths. The lowest product was also sought by a second search, from new starts.", "zero_point_terms": "They are harmonic, from the vibrations of 9 atoms at and around the reacting bonds, with all the others held.", "warnings": "The optimiser's points go through the program's interface for dynamics, which can warn of a trajectory's energy whenever the search jumps to an unrelated structure. A real change of electronic state at a given structure shows against its single point, and is then listed as a doubt."}, "known_errors": ["Against seven measured activation energies of eliminations from silanes, halodisilanes and germanes in the gas, r²SCAN+rVV10 with zero-point terms was off by 0.18 eV on average (8%), and missed our mark on the changes between like reactions (0.28 eV off, or about 100% of their mean size). On those molecules ωB97M-V (7%) and CCSD(T) (5%) met our marks. Taking SiF₂, SiCl₂, GeCl₂ or GeBr₂ out of a whole dimer on a perfect (100) terrace needed about twice the energy that their measured desorption temperatures imply (2.1 eV or 93% more, for an assumed prefactor of 10¹⁴ per second), which missed our mark, so a real face probably loses them by another route.", "In a random 44 steps with a whole barrier, a harder search from another seed moved that by a mean 0.04 eV (3%), and lowered no highest saddle by over 0.05 eV, but in two it found only a barrier 0.3 or 0.5 eV (5 or 48%) higher. Of eight with a partial or stray path, it lowered one by 1.05 eV (75% of those barriers' mean). Of 11 with no barrier, it gave a saddle in one. ", "Energies are electronic ones, extrapolated to no smearing, with no zero-point, thermal or entropy terms and no spin–orbit coupling. They hold for this slab and coverage, and the slab's size wasn't varied for this case.", "A surface that earlier steps prepared may not be in its lowest form. ", "The earlier steps leave the group in a pit, where its neighbours' new atoms can press on it, and its leaving relieves that strain. "], "doubts": ["The alloy is one random arrangement, with each layer half Ge and every dimer Si–Ge, whereas Ge gathers at a real face.", "Some of these results are doubtful; see the notes after them."], "reacting_bonds": {"mechanism_searched": "The reacting Si atom hands Cl to the Si atom below it, and leaves.", "site_and_mechanism": "directly", "bonds_to_form": ["Si42–Cl83"], "bonds_to_break": ["Si49–Cl83", "Si49–Si42"]}, "outcome": "One saddle was found on the path.", "values": [{"quantity": "barrier", "definition": "The energy of the saddle less that of the surface before the step.", "eV": {"r²SCAN+rVV10": 1.64, "HSE06-D3(BJ)": 1.63, "rev-vdW-DF2": 1.35, "RPBE": 1.31, "ωB97M-V": 1.76}, "agreement": "The slab's 4 methods with dispersion span 0.41 eV, or 25% of r²SCAN+rVV10's value.", "zero_point_term_to_add_eV": {"r²SCAN+rVV10": -0.05}}, {"quantity": "reverse barrier", "definition": "The energy of the saddle less that of the path's end.", "eV": {"r²SCAN+rVV10": 0.52, "HSE06-D3(BJ)": 0.51, "rev-vdW-DF2": 0.54, "RPBE": 0.95, "ωB97M-V": 0.67}, "agreement": "The slab's 4 methods with dispersion span 0.16 eV, or 31% of r²SCAN+rVV10's value.", "zero_point_term_to_add_eV": {"r²SCAN+rVV10": 0.02}}, {"quantity": "reaction energy", "definition": "The energy of the products apart less that of the surface before the step. It's negative where the step releases energy. The surface after is the lowest of 2 relaxed forms.", "eV": {"r²SCAN+rVV10": 1.47, "HSE06-D3(BJ)": 1.57, "rev-vdW-DF2": 1.12, "RPBE": -0.07, "ωB97M-V": 1.29}, "agreement": "The slab's 4 methods with dispersion agree on the sign, and span 0.45 eV, or 31% of r²SCAN+rVV10's value. RPBE, without dispersion, has the opposite sign to r²SCAN+rVV10.", "zero_point_term_to_add_eV": {"r²SCAN+rVV10": -0.07}}, {"quantity": "reaction energy before anything leaves", "definition": "The energy of the path's end less that of the surface before the step.", "eV": {"r²SCAN+rVV10": 1.13, "HSE06-D3(BJ)": 1.12, "rev-vdW-DF2": 0.81, "RPBE": 0.36, "ωB97M-V": 1.09}, "agreement": "The slab's 4 methods with dispersion agree on the sign, and span 0.32 eV, or 28% of r²SCAN+rVV10's value. RPBE, without dispersion, has the same sign as r²SCAN+rVV10.", "zero_point_term_to_add_eV": {"r²SCAN+rVV10": -0.07}}, {"quantity": "desorption energy of what leaves", "definition": "The energy of the products apart less that of the path's end. It includes the surface's relaxation afterwards, and no barrier to it was searched for.", "eV": {"r²SCAN+rVV10": 0.34, "HSE06-D3(BJ)": 0.45, "rev-vdW-DF2": 0.31, "RPBE": -0.43, "ωB97M-V": 0.2}, "agreement": "The slab's 4 methods with dispersion agree on the sign, and span 0.25 eV, or 74% of r²SCAN+rVV10's value. RPBE, without dispersion, has the opposite sign to r²SCAN+rVV10.", "zero_point_term_to_add_eV": {"r²SCAN+rVV10": 0.01}}], "rate_constants": {"about": "log₁₀ of rates in s⁻¹ over one saddle at one site, by harmonic transition-state theory. Each takes its method's energies, and r²SCAN+rVV10's quantum vibrations of the atoms that the zero-point terms cover, with those under 50 cm⁻¹ raised to that. The spread is that of the methods with dispersion. It isn't the whole error, since tunnelling, other paths, anharmonic motion and the other atoms' entropy are left out. None is given where a barrier is too low for the theory, or from a molecule that the method binds by under 3kT. They haven't been checked against measurements, and aren't rates of growth or etching.", "tables": [{"of": "From the surface before the step over the saddle.", "rates": [{"celsius": 25, "log10_per_second": {"r²SCAN+rVV10": -14.1, "HSE06-D3(BJ)": -14.0, "rev-vdW-DF2": -9.3, "RPBE": -8.6, "ωB97M-V": -16.1}, "spread_in_decades": 6.8}, {"celsius": 250, "log10_per_second": {"r²SCAN+rVV10": -2.4, "HSE06-D3(BJ)": -2.3, "rev-vdW-DF2": 0.4, "RPBE": 0.8, "ωB97M-V": -3.5}, "spread_in_decades": 3.9}, {"celsius": 600, "log10_per_second": {"r²SCAN+rVV10": 3.9, "HSE06-D3(BJ)": 3.9, "rev-vdW-DF2": 5.5, "RPBE": 5.8, "ωB97M-V": 3.2}, "spread_in_decades": 2.3}]}, {"of": "Backwards from the path's end over the saddle.", "rates": [{"celsius": 25, "log10_per_second": {"r²SCAN+rVV10": 2.5, "HSE06-D3(BJ)": 2.6, "rev-vdW-DF2": 2.1, "RPBE": null, "ωB97M-V": -0.1}, "spread_in_decades": 2.7}, {"celsius": 250, "log10_per_second": {"r²SCAN+rVV10": 6.3, "HSE06-D3(BJ)": 6.4, "rev-vdW-DF2": 6.1, "RPBE": null, "ωB97M-V": 4.9}, "spread_in_decades": 1.5}, {"celsius": 600, "log10_per_second": {"r²SCAN+rVV10": 8.4, "HSE06-D3(BJ)": 8.4, "rev-vdW-DF2": 8.2, "RPBE": null, "ωB97M-V": null}}]}]}, "notes": ["A separate search over sites and conformers found no product of this equation alone that lies more than 0.05 eV below this path's.", "HSE06-D3(BJ)'s values are less sure, since the program warned of the saddle (dispersion reference change)."], "states": {"about": "All of these are r²SCAN+rVV10's, unless a key names another method. An atom's number is its place in the cell, and a bonded neighbour is any atom within about 1.3 times the sum of the covalent radii, which at a saddle can be a mere contact. Energies count from the surface before the step, with any arriving gas far away. An imaginary wavenumber is from DFT's curvature along a direction that the optimiser's model gave, so its size is a lower limit. Stiff vibrations are the harmonic ones above 1300 cm⁻¹, of the atoms around the reacting bonds alone. Bader's charges are left out where their basins were doubtful, and on a slab with covalent bonds between like atoms, where their signs can mislead. Löwdin's are on another scale, and are too positive by the electrons that their orbitals miss, as their mean shows. A slab's gap and edges are those of the whole thin slab at its k-points, surface states and underside included, so they aren't the material's own. Those points omit Γ, so they can overstate even the slab's gap, and serve only to compare states. Where a molecule has no bound empty level, its LUMO is a state of its box. The dipole is the whole cell's, and is positive where its positive end is on top.", "in_order": [{"state": "the surface before the step", "is": "a minimum", "energy_eV": 0.0, "lengths_Å": {"Si42–Cl83": 3.97, "Si49–Cl83": 2.04, "Si49–Si42": 2.39}, "stiff_vibrations_per_cm": [2078], "bonded_neighbours_Å": {"Si42": "Si49 2.39, Si34 2.41, Si37 2.43, Ge50 2.45", "Si49": "Cl81 2.04, Cl73 2.04, Cl83 2.04, Si42 2.39", "Cl83": "Si49 2.04"}, "loewdin_charges_e": {"Si42": 0.01, "Si49": 0.89, "Cl83": -0.17, "mean of all atoms": 0.04}, "gap_eV": {"r²SCAN+rVV10": 1.64, "HSE06-D3(BJ)": 2.05}, "band_edges_from_the_vacuum_eV": {"r²SCAN+rVV10": {"highest_filled": -6.27, "lowest_empty": -4.63}, "HSE06-D3(BJ)": {"highest_filled": -6.56, "lowest_empty": -4.51}}, "dipole_e_Å": -0.86}, {"state": "the path's start", "is": "a minimum", "energy_eV": 0.0, "lengths_Å": {"Si42–Cl83": 3.34, "Si49–Cl83": 2.04, "Si49–Si42": 2.39}}, {"state": "the saddle", "is": "a saddle", "energy_eV": 1.64, "lengths_Å": {"Si42–Cl83": 2.15, "Si49–Cl83": 2.92, "Si49–Si42": 2.97}, "angles_deg": {"Si49–Cl83–Si42": 70, "Si49–Si42–Cl83": 67}, "imaginary_wavenumber_per_cm": 75, "stiff_vibrations_per_cm": [1755], "bonded_neighbours_Å": {"Si42": "Cl83 2.15, Ge50 2.39, Si34 2.43, Si37 2.47", "Si49": "H82 1.74, Cl73 2.06, Cl81 2.07", "Cl83": "Si42 2.15"}, "loewdin_charges_e": {"Si42": 0.3, "Si49": 0.59, "Cl83": -0.18, "mean of all atoms": 0.04}, "gap_eV": {"r²SCAN+rVV10": 1.59, "HSE06-D3(BJ)": 2.02}, "dipole_e_Å": -0.87, "other_bonds_since_the_reactants": "Si49–H82 formed"}, {"state": "the path's end", "is": "a minimum", "energy_eV": 1.13, "lengths_Å": {"Si42–Cl83": 2.08, "Si49–Cl83": 3.51, "Si49–Si42": 4.7}, "stiff_vibrations_per_cm": [1599], "bonded_neighbours_Å": {"Si42": "Cl83 2.08, Si34 2.35, Si37 2.41, Ge50 2.40", "Si49": "Cl73 2.08, Cl81 2.09", "Cl83": "Si42 2.08"}, "loewdin_charges_e": {"Si42": 0.34, "Si49": 0.54, "Cl83": -0.17, "mean of all atoms": 0.04}, "gap_eV": {"r²SCAN+rVV10": 1.63, "HSE06-D3(BJ)": 2.07}, "dipole_e_Å": -0.99}, {"state": "the surface after the step", "is": "a minimum", "lengths_Å": {"Si42–Cl83": 2.08}, "stiff_vibrations_per_cm": [2075], "bonded_neighbours_Å": {"Si42": "Cl83 2.08, Si34 2.36, Si37 2.41, Ge50 2.40", "Cl83": "Si42 2.08"}, "loewdin_charges_e": {"Si42": 0.35, "Cl83": -0.18, "mean of all atoms": 0.04}, "gap_eV": {"r²SCAN+rVV10": 1.66, "HSE06-D3(BJ)": 2.09}, "band_edges_from_the_vacuum_eV": {"r²SCAN+rVV10": {"highest_filled": -6.32, "lowest_empty": -4.67}, "HSE06-D3(BJ)": {"highest_filled": -6.62, "lowest_empty": -4.53}}, "dipole_e_Å": -0.89}, {"state": "the leaving gas", "is": "a molecule of SiCl₂", "bonded_neighbours_Å": {"Si49": "Cl81 2.08, Cl73 2.08"}, "loewdin_charges_e": {"Si49": 0.6, "mean of all atoms": 0.06}, "homo_lumo_gap_eV": {"r²SCAN+rVV10": 3.3, "HSE06-D3(BJ)": 4.12}}]}, "structures": {"about": "Positions in Å of the reacting groups and the atoms that hold them, with the vacuum along +z. The minima and saddles are r²SCAN+rVV10's. The slab is periodic in its plane, so two bonded atoms may be printed a cell apart.", "the path's start": "Si34 5.55 8.33 12.73; Si37 8.20 5.53 12.54; Si42 6.98 6.95 14.09; Si49 6.01 6.56 16.24; Ge50 9.00 7.87 15.12; Cl73 7.33 5.71 17.54; Cl81 4.21 5.68 16.62; H82 6.91 4.07 15.44; Cl83 5.74 8.51 16.77", "the saddle": "Si34 5.63 8.33 12.59; Si37 8.14 5.52 12.61; Si42 6.96 7.04 14.15; Si49 7.09 5.31 16.55; Ge50 8.97 7.84 15.17; Cl73 8.46 4.96 18.05; Cl81 5.32 4.79 17.49; H82 7.15 3.74 15.80; Cl83 5.41 7.48 15.57", "the path's end": "Si34 5.59 8.39 12.54; Si37 8.17 5.53 12.49; Si42 7.02 7.11 13.90; Si49 7.40 4.89 18.02; Ge50 8.95 7.87 15.11; Cl73 8.29 3.46 19.26; Cl81 5.37 4.47 18.28; H82 7.48 3.92 16.26; Cl83 5.78 6.75 15.53"}, "notes_on_the_results": {"doubts": ["The layer is crowded, with a Cl of the reacting atom 3.09 Å from another atom's, and the energies include that strain or its relief."]}, "run_times": ["search for the lowest product with the learned potential PET-MAD and D3(BJ), 3 runs (82 to 84 atoms): 162 to 174 s each on 16 vCPUs (AMD EPYC).", "r²SCAN+rVV10 relaxation, with the learned potential PET-MAD choosing the steps, 9 runs (80 to 84 atoms): 36 to 122 s each on 16 vCPUs (AMD EPYC, AMD EPYC 9755, Intel Xeon).", "r²SCAN+rVV10 single point, with a search for lower electronic states, 12 runs (80 to 84 atoms): 76 to 284 s each on 16 vCPUs (AMD EPYC, Intel Xeon).", "r²SCAN+rVV10 relaxation of a molecule in the DFT code, with the learned potential PET-MAD choosing the steps, 2 runs (2 to 3 atoms): 11 to 15 s each on 8 vCPUs (AMD EPYC).", "r²SCAN+rVV10 single point of a molecule in the DFT code, with a search for lower electronic states, 2 runs (2 to 3 atoms): 14 to 23 s each on 8 vCPUs (AMD EPYC).", "relaxations with the learned potential PET-MAD and D3(BJ) (84 atoms): 130 s on 8 vCPUs (AMD EPYC).", "search for the step's paths with the learned potential PET-MAD and D3(BJ) (84 atoms): 1,429 s on 16 vCPUs (AMD EPYC).", "starts for a second search with the learned potential PET-MAD and D3(BJ) (84 atoms): 264 s on 8 vCPUs (AMD EPYC).", "searches for saddles and their ends with a learned potential, and not DFT (84 atoms): 30 s on one shared H100.", "single points on a second search's paths with the learned potential PET-MAD and D3(BJ) (84 atoms): 29 s on 4 vCPUs (Intel Xeon).", "r²SCAN+rVV10 search for saddles and their ends in the DFT code, with the learned potential PET-MAD choosing the steps (84 atoms): 869 s on 16 vCPUs (Intel Xeon).", "first guesses at the step's saddles with the learned potential PET-MAD and D3(BJ) (84 atoms): 260 s on 16 vCPUs (AMD EPYC).", "relaxations with a learned potential, and not DFT (81 atoms): 10 s on one shared H100.", "checks of the proposed structures with the learned potential PET-MAD and D3(BJ) (84 atoms): 24 s on 8 vCPUs (Intel Xeon).", "rev-vdW-DF2 single point of a molecule in the DFT code, with a search for lower electronic states (3 atoms): 10 s on 8 vCPUs (AMD EPYC).", "RPBE single point of a molecule in the DFT code, with a search for lower electronic states (3 atoms): 6 s on 8 vCPUs (AMD EPYC).", "HSE06-D3(BJ) single point of a molecule in the DFT code, with a search for lower electronic states (3 atoms): 10 s on 8 vCPUs (AMD EPYC).", "ωB97M-V single point of a molecule in the DFT code, with a search for lower electronic states (3 atoms): 26 s on 8 vCPUs (AMD EPYC).", "rev-vdW-DF2 single point, with a search for lower electronic states (84 atoms): 83 s on 16 vCPUs (Intel Xeon).", "RPBE single point, with a search for lower electronic states (84 atoms): 85 s on 16 vCPUs (Intel Xeon).", "HSE06-D3(BJ) single point, with a search for lower electronic states (84 atoms): 394 s on 16 vCPUs (AMD EPYC).", "ωB97M-V single point, with a search for lower electronic states (84 atoms): 2,680 s on 16 vCPUs (Intel Xeon).", "rev-vdW-DF2 single points on 3 structures in the DFT code, with a search for lower electronic states (84 atoms): 210 s on 16 vCPUs (AMD EPYC).", "RPBE single points on 3 structures in the DFT code, with a search for lower electronic states (84 atoms): 225 s on 16 vCPUs (AMD EPYC).", "HSE06-D3(BJ) single points on 3 structures in the DFT code, with a search for lower electronic states (84 atoms): 1,899 s on 16 vCPUs (Intel Xeon).", "ωB97M-V single points on 3 structures in the DFT code, with a search for lower electronic states (84 atoms): 5,013 s on 16 vCPUs (AMD EPYC).", "r²SCAN+rVV10 force constants by finite differences in the DFT code, 4 runs (81 to 84 atoms): 556 to 1,304 s each on 16 vCPUs (AMD EPYC, AMD EPYC 9755, Intel Xeon 6975P-C).", "r²SCAN+rVV10 force constants by finite differences in the DFT code (3 atoms): 78 s on 8 vCPUs (Intel Xeon)."]}